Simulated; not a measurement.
{"formula": "La2O2(SO4)", "space_group": "C2/c", "property": "lattice thermal conductivity", "of": {"temperature_K": 600}, "method": {"name": "the phonons' Boltzmann equation with three-phonon, four-phonon and isotope scattering, and wave-like tunnelling between branches, on forces from r²SCAN", "program": "The DFT code, phono3py 4.13 and FourPhonon 1.3, with our own scripts for the force constants", "known_error": "In our test of r²SCAN near 300 K on 7 crystals with such strongly damped phonons, it was typically a factor of 1.4 from the measured value, and mostly too low."}, "notes": ["The crystal is taken as perfectly ordered, and any mixing of its elements on one kind of site, as in a solid solution, would usually lower the conductivity, and greatly if their masses differ widely.", "The conductivity is a mean over directions, for the perfect lattice as it is at 0 K, whether or not that survives to this temperature.", "The force constants were fitted to the forces in 78 randomly displaced supercells, with Born charges found by perturbation theory with r²SCAN.", "The strongest bonds set the cubic forces' share, which says little of a loosely held atom.", "The carriers' medians are weighted by the heat that each mode carries, and that of the free path needn't be the product of the other two. These medians follow whichever modes still carry the heat, so more scattering can raise them.", "Branches are counted from the lowest at each wavevector.", "The phonons' mesh has 462 wavevectors, and a listed mode's share of the heat is that of all its equivalent wavevectors together. The modes nearest Γ also stand for the longer waves that the mesh misses, so their shares, and those of the lowest frequencies, depend on the mesh. The four-phonon rates are sampled at random, so the lifetime and share of a mode that is scattered mostly that way can be far off.", "Tunnelling between branches is in the conductivity, and is left out of the shares of the heat and of the medians.", "The grains' walls are taken to scatter every phonon. The values by axis within one grain have the bulk crystal's tunnelling.", "An element's sites are numbered in the order in which the structure lists them.", "Wavevectors q are in the reciprocal axes of the conventional cell.", "The remaining notes are on the crystal's structure and ground state.", "The gap in r²SCAN is typically 20 to 30% too narrow, by our tests."], "caution": "Some of these results are doubtful; see the notes after them.", "structure": {"cell": {"a": 14.409, "b": 4.288, "c": 8.389, "beta": 107.05}, "sites": [["La", "8f", 0.1673, 0.0057, 0.0836], ["S", "4e", 0, 0.442, 0.25], ["O", "8f", 0.001, 0.2387, 0.3941], ["O", "8f", 0.0888, 0.3657, 0.7931], ["O", "8f", 0.2473, 0.4869, 0.6236]], "relaxed_in": "r²SCAN", "starting_structure": "a calculated one from the Materials Project"}, "values": {"conductivity_W_per_m_K": 1.9, "conductivity_by_axis_W_per_m_K": {"a": 1.3, "b": 2.2, "c": 2.2}, "principal_conductivities_W_per_m_K": [1.2, 2.2, 2.2], "isotopically_pure_conductivity_W_per_m_K": 1.9, "conductivity_in_100_nm_grains_W_per_m_K": 1.7, "conductivity_by_axis_within_one_100_nm_grain_W_per_m_K": {"a": 1.2, "b": 1.9, "c": 2.0}, "frequency_below_which_heat_is_carried_in_100_nm_grains_cm-1": {"50%": 78, "90%": 429}, "percent_of_heat_by_the_lowest_three_branches_in_100_nm_grains": 54, "lattice_thermal_diffusivity_mm2_per_s": 0.69, "isochoric_heat_capacity_MJ_per_m3_K": 2.69, "heat_carriers": {"median_free_path_nm": 5.8, "median_speed_km_per_s": 2.5, "median_lifetime_ps": 2.6, "percent_of_heat_capacity_that_carries_half_the_heat": 1.4}, "frequency_below_which_heat_is_carried_cm-1": {"50%": 70, "90%": 412}, "percent_of_heat_by_frequency_cm-1": {"0 to 50": 33, "50 to 100": 34, "100 to 150": 8, "150 to 200": 4, "200 to 250": 1, "250 to 300": 1, "300 to 350": 4, "350 to 400": 4, "400 to 450": 3, "450 to 500": 3, "over 500": 5}, "percent_of_heat_by_branch": {"1": 15, "2": 22, "3": 22, "4": 4, "5": 4, "6": 2, "7 to 54": 31}, "modes_that_carry_the_most_heat": [{"branch": 3, "at": "q = (0, 1/11, 0)", "equivalent_wavevectors": 2, "frequency_cm-1": 39, "speed_km_per_s": 5.4, "lifetime_ps": 13, "percent_of_heat": 3.6}, {"branch": 3, "at": "q = (1/3, 0, 0)", "equivalent_wavevectors": 2, "frequency_cm-1": 43, "speed_km_per_s": 5.2, "lifetime_ps": 8.9, "percent_of_heat": 2.5}, {"branch": 3, "at": "q = (0, 1/11, 1/7)", "equivalent_wavevectors": 4, "frequency_cm-1": 52, "speed_km_per_s": 5.4, "lifetime_ps": 5.5, "percent_of_heat": 2.5}, {"branch": 3, "at": "q = (0, 0, 1/7)", "equivalent_wavevectors": 2, "frequency_cm-1": 33, "speed_km_per_s": 5.4, "lifetime_ps": 9.9, "percent_of_heat": 2.2}, {"branch": 2, "at": "q = (0, 1/11, 1/7)", "equivalent_wavevectors": 4, "frequency_cm-1": 27, "speed_km_per_s": 2.9, "lifetime_ps": 16, "percent_of_heat": 2.1}, {"branch": 1, "at": "q = (1/3, 0, −1/7)", "equivalent_wavevectors": 2, "frequency_cm-1": 22, "speed_km_per_s": 2.5, "lifetime_ps": 25, "percent_of_heat": 1.6}, {"branch": 2, "at": "q = (0, 1/11, 0)", "equivalent_wavevectors": 2, "frequency_cm-1": 24, "speed_km_per_s": 3.4, "lifetime_ps": 14, "percent_of_heat": 1.5}, {"branch": 2, "at": "q = (0, 0, 1/7)", "equivalent_wavevectors": 2, "frequency_cm-1": 19, "speed_km_per_s": 3.3, "lifetime_ps": 17, "percent_of_heat": 1.3}], "heat_capacity_weighted_anharmonic_linewidth_percent_of_frequency": 5.4, "that_linewidth_without_four_phonon_scattering_percent": 2.9, "cubic_forces_at_classical_thermal_displacements_percent_of_harmonic": 19, "four_phonon_percent_of_heat_carrying_phonons_scattering": 19, "tunnelling_percent_of_conductivity": 24}, "ground_state": {"method": "r²SCAN", "program": "dft", "energy_above_hull_meV_per_atom": 0, "magnetic_order": "none"}, "notes_on_the_results": {"notes": ["The direction of the lowest principal value lies 2° from the normal to b and c.", "The conductivity would be 31% higher without four-phonon scattering, and unchanged in the relaxation-time approximation.", "Our own correction for the longest sound waves, which phono3py's mesh samples poorly, gives 9% of the conductivity.", "Tunnelling isn't calculated again for the mean values without four-phonon scattering, with one isotope of each element and in grains, but is held at 0.44 W/(m K).", "By the fitted force constants, the lowest optical mode at Γ is 85 cm⁻¹, with 69% of its kinetic energy on La and 25% on O (11% on O1 and 11% on O2); and the lowest mode of the waves that double the cell, at the zone-boundary point q = (1, 0, 0), is 42 cm⁻¹, moving the atoms mostly along b, with 89% of its kinetic energy on La and 11% on O.", "At 600 K its phonons are strongly damped. Heat then also shifts their frequencies, which is left out, and can change the value by a third or more.", "A separate calculation of its harmonic spectrum, by frozen waves, found no imaginary mode at its own wavevectors."]}, "run_times": {"this_property": ["Drawing of randomly displaced supercells: 2 s on 4 vCPUs (AMD EPYC).", "r²SCAN single point, 68 runs: from 9 s (72 atoms, 4 k-points) to 30 s (90 atoms, 2×2×2 k-mesh) on 16 vCPUs, summing to 17 min.", "r²SCAN single point, 14 runs: from 26 s to 64 s (both of those: 90 atoms, 2 k-points) on 4 vCPUs (AMD EPYC), summing to 10 min.", "r²SCAN DFPT permittivity and Born charges with their ground state (18 atoms, 36 k-points, further k-points of its own for the field's response): 12 s on 16 vCPUs (AMD EPYC).", "phono3py and FourPhonon, phonon Boltzmann transport with three-phonon scattering and randomly sampled four-phonon processes, after a fit of force constants to given forces (18 atoms, 462 three-phonon q-points): 6.3 min on 16 vCPUs (Intel Xeon).", "Together these used 7.0 vCPU-hours."]}}